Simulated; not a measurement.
{"formula": "Mn3InN", "space_group": "Pm-3m", "property": "magnetic moments under pressure", "method": {"name": "r²SCAN, from cells of slightly less and more volume with the shape and atoms relaxed, at 0 K", "program": "dft", "known_error": "In our tests of r²SCAN on three strongly magnetic metals, the net moment's fall with pressure was within 12% of the measured one in two of them, but three times too small in YFe₂, and in 29 crystals whose d ln m/d ln V was 1 or more, another meta-GGA found no magnetic order in half, and typically differed by a factor of two in the rest."}, "notes": ["r²SCAN can give V, Cr or Mn moments that are too large, or that the real metal lacks, and may then make it far too soft. In one test, on ten metals in which a third or more of the atoms were of those elements and had at least 1 μB, three bulk moduli were 24 to 43% below the measured ones, and the rest within 18%.", "The remaining notes are on the crystal's structure and ground state.", "r²SCAN can give a metal moments that are too large, or that the real one lacks, and can choose the wrong order.", "r²SCAN's large moments on Mn made several metals' volumes over 5% too large in our tests."], "caution": "The crystal's structure or ground state is in some doubt; see the notes after the results.", "structure": {"cell": {"a": 4.097}, "sites": [["Mn", "3c", 0, 0.5, 0.5], ["In", "1a", 0, 0, 0], ["N", "1b", 0.5, 0.5, 0.5]], "relaxed_in": "r²SCAN", "starting_structure": "a calculated one, made by putting other elements into a structure from the Materials Project or the Crystallography Open Database and relaxing it with the learned potential PET-OMat"}, "values": {"log_moment_slope_with_log_volume": 0.7, "hydrostatic_bulk_modulus_GPa": 102}, "ground_state": {"method": "r²SCAN", "program": "dft", "energy_above_hull_meV_per_atom": 0, "magnetic_order": "ferrimagnetic"}, "notes_on_the_results": {"notes": ["With 2% less and more volume (steps of 0.02 in ln V), and the shape and atoms relaxed, in the same magnetic order, the pressure changes by +2.13 and −1.97 GPa, which is a bulk modulus of 102 GPa.", "The integral of the spin density's size, which is 2.35 μB per atom, changes by −1.45% when squeezed and by +1.37% when stretched, so d ln m/d ln V is 0.70. The net moment changes by −0.051 and +0.038 μB per formula unit.", "The remaining notes are on the crystal's structure and ground state.", "A non-collinear magnetic order, of which none was calculated, is likely to be lower."]}, "run_times": {"this_property": ["r²SCAN relaxation in a fixed cell, 5 runs (5 atoms, 1,296 k-points, spin-polarised, 1 step): 6 to 15 s each on 16 vCPUs, summing to 51 s."]}}